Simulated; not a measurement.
{"formula": "La2CuGaSe5", "space_group": "Cmc2_1", "property": "point defect", "of": {"defect": "N on Se's site", "site": ["Se", "4a", 0, 0.2933, 0.0264]}, "method": {"name": "HSE06 supercell at one k-point, with the atoms held where r²SCAN+rVV10 left them after a search in PBEsol, and corrected for its size", "program": "VASP 6.6.1, with our DFT code for the band gap and the permittivities, and pydefect 0.10.1 for the correction"}, "notes": ["Only the nearest neighbours are listed, so longer bonds may be left out.", "The remaining notes are on the crystal's structure and ground state.", "r²SCAN+rVV10 puts Cu's and Ag's filled d levels too high, so such a compound's gap is typically 0.6 to 1.1 eV too narrow, and can close."], "caution": "Some of these results are doubtful; see the notes after them.", "structure": {"cell": {"a": 4.085, "b": 17.989, "c": 11.919}, "sites": [["La", "4a", 0, 0.1174, 0], ["La", "4a", 0, 0.1323, 0.3838], ["Cu", "4a", 0, 0.2457, 0.6018], ["Ga", "4a", 0, 0.4259, 0.2312], ["Se", "4a", 0, 0.0434, 0.6251], ["Se", "4a", 0, 0.2933, 0.0264], ["Se", "4a", 0, 0.3136, 0.3373], ["Se", "4a", 0, 0.3614, 0.6894], ["Se", "4a", 0, 0.4992, 0.903]], "relaxed_in": "r²SCAN+rVV10", "starting_structure": "a calculated one from the Alexandria database"}, "values": {"host_band_gap_eV": 1.4, "stable_charges": [0, -1], "transition_levels": [{"charges": "0/-1", "above_valence_band_eV": 0.53, "below_conduction_band_eV": 0.87}]}, "ground_state": {"method": "r²SCAN+rVV10", "program": "our DFT code", "energy_above_hull_meV_per_atom": 43, "magnetic_order": "none"}, "notes_on_the_results": {"notes": ["Charges from +3 to −1 were calculated, in a supercell of 54 atoms whose images lie 10.9 Å apart. There, at one mean-value k-point, away from Γ, VASP relaxed 19 defect structures with PBEsol, and then, with r²SCAN+rVV10, the best at each charge that the defect held. A relaxation stops, often at its first step in the second functional, once it is predicted to gain under 4 meV more in the first or 8 meV in the second, and that gain is counted. One that runs out of steps may have up to 50 meV left. The size correction (after Kumagai and Oba) uses a static permittivity of 16.7 to 18.6 by axis. Of three sites it is on the one that is lowest at a charge of −1, by 0.30 and 0.31 eV in PBEsol. Its other charges were started only there, and on another site its levels may differ. Of the five sites that Se has, only three were calculated.", "VASP then ran HSE06 on four of the defect's structures and on the perfect cell, with the atoms held. Those are the states that were stable in r²SCAN or might become so, and the hybrid hasn't tested any other charge. The valence-band top is the perfect cell's highest level, moved by r²SCAN's step from its k-point to the true top, and the gap of 1.4 eV is HSE06's by our DFT code.", "As the Fermi level rises through the gap, the defect's charge goes from 0 to −1. (0/−1) lies 0.53 eV above the valence-band top and 0.87 eV below the conduction-band bottom. No positive state was found to be stable in the gap (though the crossing (+1/0) lies only 0.16 eV inside the valence band).", "Counting from the valence-band top, the study from r²SCAN+rVV10's energies, in the same gap, has (0/−1) at 0.62 eV.", "At a charge of −1, it has 2 Cu at 1.95 to 1.99 Å and 2 La at 2.34 Å, where Se had 2 Cu at 2.34 Å and 3 La at 2.98 to 3.18 Å (of which 1 La is now 3.48 Å away), and lies 0.4 Å off the site, and one Cu atom has moved 1.3 Å towards the defect's site. At a charge of 0, with one unpaired electron and 74% of the atoms' spin on one N and one Cu, it has 2 Cu at 1.88 to 1.94 Å and 2 La at 2.49 Å, where Se had 2 Cu at 2.34 Å and 3 La at 2.98 to 3.18 Å (of which 1 La is now 3.49 Å away), and lies 0.4 Å off the site, and one Cu atom has moved 1.4 Å off its site.", "Much of the conduction-band bottom lies on La, whose 4f levels r²SCAN+rVV10 misplaces, so the defect's levels are less sure than usual."], "on_the_method": {"known_error": "Only two deep acceptors' levels were checked, which were 0.06 and 0.13 eV deeper than measured."}}, "run_times": {"this_property": ["Our DFT code, r²SCAN single point, 2 runs (18 atoms): 20 s (24 k-points) and 55 s (120 k-points) on 4 vCPUs (AMD EPYC).", "Our DFT code, r²SCAN single point with band energies (18 atoms, 81 k-points, bands at 86 k-points): 35 s on 16 vCPUs (AMD EPYC).", "Our DFT code, r²SCAN single point with band energies, 2 runs (18 atoms, 81 k-points, bands at 4 k-points): 42 to 49 s each on 4 vCPUs (AMD EPYC).", "Our DFT code, HSE06 single point (18 atoms, 60 k-points): 5.3 min on 32 vCPUs (AMD EPYC).", "Our DFT code, r²SCAN DFPT Γ-point phonons, permittivity and Born charges with their ground state (18 atoms, 81 k-points, 192-point k-mesh for the density and further k-points of its own for the field's response): 5.6 min on 16 vCPUs (AMD EPYC).", "pydefect, finite-size charge corrections, 27 runs: 2 to 5 s each on 4 vCPUs (AMD EPYC), summing to 63 s.", "Its runs, timed or not, include those on the perfect crystal, and the semilocal search for the defect's structures."]}}